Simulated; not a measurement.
{"formula": "Cu5Au5Zn2", "space_group": "C2/m", "property": "relaxed structure and formation energy", "method": {"name": "r²SCAN", "program": "our DFT code", "known_error": "On alloys and other crystals with few anions or none in our tests, it missed measured formation enthalpies by 0.05 eV per atom and volumes by 1.5% on average. Its competing phases and elements may have used any of our builds. Put on one zero, their energies agreed within 0.13 meV per atom in nine of ten, but about one magnetic run in fifty ended in another state."}, "notes": ["A learned potential took the relaxation's first steps, and DFT finished it. No distortion of lower symmetry was looked for, except any that an order of spins or orbitals brings, so the crystal may be unstable against one.", "The values with spin–orbit coupling rest on a further run, with no atom moved. All the others leave it out. In our tests on six compounds, our DFT code and VASP differed by 0.01 eV per atom on average in the coupling's effect on the formation energy.", "The hull is built from a list of measured and predicted phases of these elements, in the same method. Most of those were relaxed by a learned potential and then loosely by DFT, which in a few left the potential's cell as it was.", "In our tests the cohesive energies of 22 transition metals missed by 0.4 eV per atom on average, and a compound carries its elements' errors in proportion.", "The states at the Fermi level are averaged over about 0.1 eV.", "A label such as Cu1 counts that element's sites, in the structure's order.", "The formation energy is relative to fcc Cu, fcc Au and hcp Zn.", "Our list of phases has no other structure of this formula, so none was compared."], "structure": {"cell": {"a": 12.076, "b": 3.622, "c": 8.867, "beta": 116.85}, "sites": [["Cu", "2a", 0, 0, 0], ["Cu", "4i", 0.1754, 0, 0.5084], ["Cu", "4i", 0.2561, 0, 0.2631], ["Au", "2d", 0, 0.5, 0.5], ["Au", "4i", 0.3371, 0, 0.9952], ["Au", "4i", 0.4117, 0, 0.7405], ["Zn", "4i", 0.0903, 0, 0.7503]], "relaxed_in": "r²SCAN", "before_relaxation": {"source": "a calculated one from the Alexandria database", "space_group": "C2/m", "cell": {"a": 12.27, "b": 3.656, "c": 9.043, "beta": 117.33}, "sites": [["Cu", "2a", 0, 0, 0], ["Cu", "4i", 0.1751, 0, 0.5079], ["Cu", "4i", 0.2551, 0, 0.2645], ["Au", "2d", 0, 0.5, 0.5], ["Au", "4i", 0.3363, 0, 0.9924], ["Au", "4i", 0.4127, 0, 0.7409], ["Zn", "4i", 0.0905, 0, 0.7507]]}}, "values": {"formation_energy_eV_per_atom": -0.101, "energy_above_hull_meV_per_atom": 14, "cohesive_energy_eV_per_atom": 3.4, "band_gap_eV": 0.0, "states_at_fermi_level_per_eV_per_atom": 0.27, "unenhanced_sommerfeld_coefficient_mJ_per_K2_per_mol_of_atoms": 0.64, "density_g_per_cm3": 13.76, "volume_Å3_per_atom": 14.42, "magnetic_order": "none", "formation_energy_with_spin_orbit_eV_per_atom": -0.113, "band_gap_with_spin_orbit_eV": 0.0, "states_at_fermi_level_with_spin_orbit_per_eV_per_atom": 0.28, "dimensions_of_bonding": 3, "is_polar": false, "nearest_neighbours_Å": {"Cu–Cu": 2.56, "Cu–Zn": 2.63, "Cu–Au": 2.66, "Au–Zn": 2.68}, "neighbours": {"Cu1": "8 Au (4 at 2.66 and 4 at 2.74 Å), 2 Zn at 2.88 Å and 2 Cu at 2.91 Å [cuboctahedron]", "Cu2": "5 Cu (2 at 2.56, 2 at 2.61 and 1 at 2.76 Å), 5 Au (1 at 2.66, 2 at 2.68 and 2 at 2.76 Å) and 2 Zn at 2.77 and 2.99 Å [cuboctahedron]", "Cu3": "4 Cu (2 at 2.56, 1 at 2.76 and 1 at 2.91 Å), 2 Zn at 2.63 Å and 6 Au at 2.71 to 2.95 Å [cuboctahedron]", "Au1": "4 Zn at 2.68 Å, 6 Cu (2 at 2.74 and 4 at 2.76 Å) and 2 Au at 2.78 Å [cuboctahedron]", "Au2": "5 Cu (2 at 2.66, 2 at 2.73 and 1 at 2.95 Å), 3 Zn (2 at 2.71 and 1 at 2.78 Å) and 4 Au (1 at 2.78, 2 at 2.81 and 1 at 2.88 Å) [cuboctahedron]", "Au3": "7 Cu at 2.66 to 2.74 Å, 3 Au (2 at 2.78 and 1 at 2.88 Å) and 2 Zn at 2.79 Å [cuboctahedron]", "Zn": "5 Cu at 2.63 to 2.99 Å and 7 Au at 2.68 to 2.79 Å [cuboctahedron]"}, "shortest_distances_of_other_pairs_Å": {"Zn–Zn": 3.62}, "lowest_mixture_of_other_formulas": [{"formula": "CuAu2Zn", "space_group": "Fm-3m", "share_of_atoms": 0.667, "formation_energy_eV_per_atom": -0.153, "structure_is_from": "the Materials Project"}, {"formula": "Cu3Au", "space_group": "Pm-3m", "share_of_atoms": 0.333, "formation_energy_eV_per_atom": -0.041, "structure_is_from": "the Materials Project"}], "energy_above_that_mixture_meV_per_atom": 14}, "notes_on_the_results": {"notes": ["No lower state came from starting with parallel spins."]}, "run_times": {"relaxation_and_ground_state": ["The learned potential PET-MAD, first guess at the structure, which DFT may not use (12 atoms): 13 s on 4 vCPUs (AMD EPYC).", "Our DFT code, r²SCAN single point, 2 runs (12 atoms): 17 s (54 k-points, spin-polarised) and 18 s (200 k-points, light settings) on 4 vCPUs (AMD EPYC).", "Our DFT code, r²SCAN single point, 3 runs (12 atoms): from 11 s (200 k-points, spin-polarised, light settings) to 15 s (525 k-points) on 16 vCPUs (AMD EPYC), summing to 37 s.", "Our DFT code, r²SCAN relaxation, 2 runs (12 atoms): 17 s (240 k-points, 5 steps) and 31 s (525 k-points, 6 steps) on 16 vCPUs.", "Our DFT code, r²SCAN single point with band energies (12 atoms, 288 k-points, bands at 314 k-points): 23 s on 16 vCPUs (AMD EPYC).", "Our DFT code, r²SCAN single point with density of states (12 atoms, 108 k-points, 864-point k-mesh for the density of states): 18 s on 16 vCPUs (AMD EPYC).", "Our DFT code, r²SCAN+SOC single point with density of states (12 atoms, 108 k-points, 864-point k-mesh for the density of states): 48 s on 16 vCPUs (AMD EPYC).", "Together these used 50 vCPU-minutes."]}}